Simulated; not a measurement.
{"formula": "BaTi8O16", "space_group": "C2/c", "property": "band gap", "method": {"name": "HSE06, without phonons or spin–orbit coupling", "program": "dft", "known_error": "In our tests on seven magnetic oxides of Ti or V, HSE06's gap was 0.9 to 2.2 eV wider than the measured one."}, "notes": ["HSE06 can hold up moments and open a false gap in a compound that is really a metal, as many with one d electron or a mixed valence are.", "The remaining notes are on the crystal's structure and ground state.", "r²SCAN+U can choose the wrong magnetic order, or give one to a crystal that really has none.", "A U can give moments to a compound with one d electron that really has none, as it does the metal SrVO₃, and VO₂, whose ions really pair."], "structure": {"cell": {"a": 20.043, "b": 5.958, "c": 14.206, "beta": 133.7}, "sites": [["Ba", "4e", 0, 0.1285, 0.25], ["Ti", "8f", 0.0867, 0.3678, 0.0758], ["Ti", "8f", 0.0937, 0.1208, 0.5907], ["Ti", "8f", 0.2311, 0.3754, 0.8902], ["Ti", "8f", 0.2442, 0.1246, 0.3981], ["O", "8f", 0.0234, 0.1273, 0.9493], ["O", "8f", 0.0251, 0.378, 0.4537], ["O", "8f", 0.1421, 0.1386, 0.2143], ["O", "8f", 0.1473, 0.3877, 0.7112], ["O", "8f", 0.1791, 0.3727, 0.4091], ["O", "8f", 0.1801, 0.1222, 0.9072], ["O", "8f", 0.1903, 0.1223, 0.5872], ["O", "8f", 0.1928, 0.371, 0.0934]], "relaxed_in": "r²SCAN+U (U = 1.4 eV on Ti)", "starting_structure": "a calculated one from the Materials Project"}, "values": {"band_gap_eV": 1.29, "gap_type": null, "least_direct_gap_eV": null, "sizes_of_the_largest_moments_within_atomic_spheres_μB": {"Ti": 0.58}}, "ground_state": {"method": "r²SCAN+U", "program": "dft", "energy_above_hull_meV_per_atom": 3, "band_gap_eV": 0.63, "magnetic_order": "antiferromagnetic"}, "notes_on_the_results": {"notes": ["Whether the gap is direct is left open, since the calculated cell, of 100 atoms, is nearly 8 copies of a smaller one, whose bands it folds together.", "The remaining notes are on the crystal's structure and ground state.", "The crystal's relaxation began in space group C2 with 50 atoms in the primitive cell, and ended within 0.03 Å of the higher symmetry of space group C2/c."]}, "run_times": {"this_property": ["HSE06 single point with band energies (100 atoms, 6 k-points, bands at 3 k-points, spin-polarised): 13 min on 32 vCPUs (AMD EPYC)."]}}